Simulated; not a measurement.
{"reaction": "[Au(H₂O)₂]⁺ + NH₃ ⇌ [Au(NH₃)(H₂O)]⁺ + H₂O", "what": "Binding of NH₃, to give Au(I) with 1 × ammonia, at a net charge of +1", "ligand": {"name": "ammonia", "as_a_neutral_molecule": "NH₃", "SMILES_without_its_movable_protons,_and_with_its_donors_numbered": "[NH3:1]"}, "about": "An equilibrium in water at 25 °C and infinite dilution, of the sort that decides what wet etches, cleans and polishes dissolve and keep in solution. A complex here has one central atom, and is given in its lowest form found, with whatever number of bound waters that has. Ions and ligands are crossed to fill series, so many of these species would really precipitate, polymerise or react further, or form too slowly to be seen, and none of that is considered.", "series": ["Binding of NH₃, to give M(I) with 1 × ammonia, at a net charge of +1", "Binding of L, with a charge of 0, to give Au(I) with 1 × L, at a net charge of +1", "Binding of NH₃, to give Au(I) with n × ammonia, at a net charge of +1"], "method": {"solvent": "There are two models of the water, both inside a continuum. The fuller one gives each solute 12 explicit outer waters, beyond any that are bound to its centre. The other has no outer waters. The continuum has no hydrogen bonds, and hydrates small or highly charged ions too weakly, so without outer waters a reaction that neutralises charge is often too favourable by many powers of ten.", "structures": "The learned potential OrbMol-v2, with a cheap continuum and corrections from DFT, searched the number of bound waters, the donors, the protons' places, the shape and the conformation. The lowest forms were then relaxed in B3LYP-D4 by PySCF, in C-PCM water with SMD's radii, with def2-SVP on H to F, def2-TZVP on heavier atoms (less the main groups' f functions), and diffuse functions on N, chalcogens and halogens. They were ranked by their free energy in ωB97M-V, the main method, less 8 kJ/mol for each bound water, which is our estimate of its gain from outer waters. The lowest was given outer waters, as were any close second and any likely form with one or two more bound waters, which may last only among outer ones. The lowest of those was then taken, by that method and the potential's vibrations, or by DFT's own where those were in doubt. It's used in every method. The model with no outer waters uses the form from which that cluster was begun, which needn't be its own lowest. Except under its clusters, a species is described below as it is with no outer waters.", "outer_waters": "The learned potential searched about 250 arrangements of the outer waters on that form, and B3LYP-D4 relaxed the whole of the likeliest cluster in which the solute keeps its protons and ligands. Its vibrations are from one-sided differences of DFT's forces, less the potential's estimate of their anharmonic error. A solute X has the chemical potential of X(H₂O)₁₂, less that of (H₂O)₁₂ at a twelfth of the liquid's concentration. One minimum so stands for the liquid's many arrangements. Bound waters may come off as it relaxes, which leaves more than 12 outer ones, and those further ones are subtracted at water's own chemical potential. The solute's conformation isn't searched again among the waters, so it may keep an inner hydrogen bond that they would really open. A free ligand, or an ion with only water's ligands, usually has the mean of two or three independent searches. Any CCSD(T) value with outer waters is ωB97M-V's, plus what CCSD(T) changes in the reaction without them, in which each proton is for this counted as H₃O⁺ less H₂O. There is none if a species has another form among the waters.", "free_energies": "All methods share the terms for nuclear motion: a rigid rotor with B3LYP-D4's unscaled harmonic vibrations, from differences of its forces, with Grimme's free-rotor entropy for modes under about 100 cm⁻¹. Small imaginary wavenumbers, which waters' nearly free turns often give, count as real. The terms include the spin's multiplicity and the symmetry number, which for a complex and its clusters is that of its donors on the nearest ideal polyhedron, halved if it's chiral and its ligand isn't. A linear complex has the whole molecule's, if that is larger. Other forms, conformers and orbital degeneracy aren't counted. Solutes are at 1 mol/L, and water is the pure liquid.", "energies": "Final energies are single points by PySCF, in the def2-TZVPD basis with density fitting, in SMD's continuum of water at 25 °C, with SMD18's radii for Br and I and at least 2 Å for each metal. Elements past Kr have def2's scalar-relativistic core potentials, and there is no other relativity, no spin–orbit coupling and no counterpoise correction. The second continuum is C-PCM, with 1.2 times the van der Waals radii (1.32 Å for H, and at least 2.4 Å for metals) and no surface tensions. The values in a vacuum are on the same structures. There most ions with two or more negative charges don't bind their last electrons, which only the basis holds in. CCSD(T) is a composite estimate of its basis limit in a vacuum, with ωB97M-V's solvation energy added: Hartree–Fock in quadruple zeta, MP2's correlation extrapolated from triple and quadruple zeta (both by PySCF), and Psi4's DLPNO-CCSD(T) less its local MP2 in triple zeta, with its normal cut-offs, but for a tight one on pairs and looser ones on triples. The bases are jun-cc-pV(n+d)Z for H, B to F and Al to Cl, cc-pwCVnZ for the d block, and aug-cc-pwCVnZ less its highest diffuse shell for the heavier p block, with core potentials from Cu on. The d block's outer cores and the heavier p block's d shells are correlated, and other cores are frozen. On 14 small reactions of ours, the local approximation was 0.014 eV (0.6% of their mean size) from canonical CCSD(T) on average, and at most 0.04 eV (3%), and bound every complex a little too weakly.", "water": "With outer waters, a water molecule's chemical potential is the step from (H₂O)₁₂ to (H₂O)₁₃, by the means of about 16 searches of each. Without them, it's that of one molecule in the continuum, at 55.34 mol/L.", "properties": "Charges, spins and Wiberg's bond orders are of ωB97M-V's orbitals in SMD, in intrinsic atomic orbitals that are built on the free atoms' Hartree–Fock orbitals. The frontier levels are that calculation's too, where the lowest empty one is often a diffuse state, and the dipole is about the centre of mass.", "tests": "Of 464 species that were searched again with twice the starts, 13 came out over 14 kJ/mol lower with outer waters, which is 2.5 powers of ten in a constant, and 13 as much higher. The largest fall was 25 kJ/mol. Of 925 searches of outer waters on ions that had several, 1 ended over 25 kJ/mol above their middle one, or the lower of two. Such a stray is left out, but wouldn't be noticed in a complex with a ligand, which nearly always has only one. In 189 reactions with no outer waters, ωB97M-V/def2-QZVPPD was 2.9 kJ/mol from the main method on average (4.2% of their free energies' mean size). In 189 reactions with no outer waters, ωB97M-V by Psi4 was 0.9 kJ/mol from the main method on average (1.3% of their free energies' mean size).", "runs": "The runs below include those on rival forms, whose warnings needn't apply to the forms that are used."}, "results": [{"model": "with 12 outer waters", "equation": "[Au(H₂O)₂]⁺ + NH₃ ⇌ [Au(NH₃)(H₂O)]⁺ + H₂O", "known_error": "Against 553 binding constants that were measured, or follow from measured constants, ωB97M-V's values with 12 outer waters were 2.5 powers of ten off on average (50% of their mean size), with a mean error of +1.8. The other methods' average misses were: PBE0-D3(BJ) 3.3, r²SCAN-D4 2.9, CCSD(T) 2.5 (on 131). Between like-charged cases that differ only in the ion or the ligand, the 2741 changes were off by 67% of their measured mean size, and 92% of the 1754 of a power of ten or more had the right sign. Within one oxidation state, the 2708 changes were off by 67% of their measured mean size, and 92% of the 1736 of a power of ten or more had the right sign. The check of ωB97M-V, whose marks were 2 powers of ten, 50% and 85%, was missed. For the 270 with a ligand that we class, like this one, as binding by one donor, the mean error was +0.3, with a standard deviation of 1.9. For the 8 with this case's charges, the mean error was +0.3, with a standard deviation of 1.5. For the 23 with this ligand, the mean error was +1.3, with a standard deviation of 1.1. Too few have this ion to give an error for those.", "scatter": "Independent searches of one solute's outer waters scatter by about 6 kJ/mol, which here is a standard deviation of about 1.3 in the value.", "log₁₀ K of binding": {"ωB97M-V": 9.2, "PBE0-D3(BJ)": 9.5, "r²SCAN-D4": 8.9, "CCSD(T)": 10.6}, "agreement": "The 4 methods agree in sign, and span 1.7, or 18% of ωB97M-V's value. They share the structures and the model of the water, whose errors aren't in that spread."}, {"model": "with no outer waters", "equation": "[Au(H₂O)₂]⁺ + NH₃ ⇌ [Au(NH₃)(H₂O)]⁺ + H₂O", "known_error": "Against 553 binding constants that were measured, or follow from measured constants, ωB97M-V's values with no outer waters were 9.3 powers of ten off on average (185% of their mean size), with a mean error of +9.3. The other methods' average misses were: PBE0-D3(BJ) 10.0, r²SCAN-D4 10.1, LC-ωPBE-D3(BJ) 10.4, CCSD(T) 9.1 (on 188). Between like-charged cases that differ only in the ion or the ligand, the 2741 changes were off by 121% of their measured mean size, and 93% of the 1754 of a power of ten or more had the right sign. Within one oxidation state, the 2708 changes were off by 120% of their measured mean size, and 93% of the 1736 of a power of ten or more had the right sign. The check of ωB97M-V, whose marks were 2 powers of ten, 50% and 85%, was missed. For the 270 with a ligand that we class, like this one, as binding by one donor, the mean error was +6.9, with a standard deviation of 5.1. For the 8 with this case's charges, the mean error was +3.2, with a standard deviation of 1.3. For the 23 with this ligand, the mean error was +3.0, with a standard deviation of 1.5. Too few have this ion to give an error for those.", "log₁₀ K of binding": {"ωB97M-V": 15.0, "PBE0-D3(BJ)": 16.7, "r²SCAN-D4": 16.5, "LC-ωPBE-D3(BJ)": 16.0, "CCSD(T)": 16.4}, "agreement": "The 5 methods agree in sign, and span 1.7, or 11% of ωB97M-V's value. They share the structures and the model of the water, whose errors aren't in that spread.", "in_another_continuum": {"ωB97M-V in C-PCM": 15.9}}], "free_energy's_parts_kJ_per_mol": {"ωB97M-V energy in a vacuum": -107.8, "ωB97M-V SMD solvation": 10.2, "B3LYP-D4 nuclear motion, with spin and symmetry": 11.8, "total with no outer waters": -85.8, "ωB97M-V change to the model with outer waters": 33.5, "total with 12 outer waters": -52.3}, "species": [{"species": "[Au(H₂O)₂]⁺", "spin": "singlet", "coordination_number": 2, "shape": "linear", "bonds_to_the_centre": [{"donor": "H₂O", "B3LYP-D4_lengths_Å": [2.071, 2.071], "ωB97M-V_bond_orders": [0.32, 0.32]}], "ωB97M-V_charges_e": {"Au": 0.61, "H₂O, on average": 0.2}, "most_positive_proton": {"on": "O", "ωB97M-V_charge_e": 0.456, "B3LYP-D4_bond_length_Å": 0.975}, "ωB97M-V_levels_eV": {"highest filled": -10.307, "lowest empty": 0.31}, "ωB97M-V_dipole_D": 3.7, "ωB97M-V_SMD_solvation_energy_kJ_per_mol": -307.2, "CCSD_T1_diagnostic": 0.0131, "B3LYP-D4_zero_point_energy_kJ_per_mol": 132.3, "B3LYP-D4_symmetric_stretch_of_the_bonds_to_the_centre_cm⁻¹": 413, "symmetry_number": 2, "searched": {"relaxations by the learned potential": 264, "constitutions ranked by DFT": 5, "forms that DFT began to relax": 6}, "its_clusters_with_outer_waters": [{"hydrogen_bonds_given_to_the_outer_waters": 4, "hydrogen_bonds_taken_from_them": 1, "ωB97M-V_charge_on_them_e": 0.39, "B3LYP-D4_bonds_to_the_centre_Å": {"H₂O": [2.047, 2.049]}, "ωB97M-V_chemical_potential_less_that_with_no_outer_waters_kJ_per_mol": -19.6}, {"hydrogen_bonds_given_to_the_outer_waters": 4, "hydrogen_bonds_taken_from_them": 0, "ωB97M-V_charge_on_them_e": 0.42, "B3LYP-D4_bonds_to_the_centre_Å": {"H₂O": [2.046, 2.055]}, "ωB97M-V_chemical_potential_less_that_with_no_outer_waters_kJ_per_mol": -24.2}, {"hydrogen_bonds_given_to_the_outer_waters": 4, "hydrogen_bonds_taken_from_them": 0, "ωB97M-V_charge_on_them_e": 0.4, "B3LYP-D4_bonds_to_the_centre_Å": {"H₂O": [2.044, 2.048]}, "ωB97M-V_chemical_potential_less_that_with_no_outer_waters_kJ_per_mol": -22.8}]}, {"species": "NH₃", "spin": "singlet", "most_positive_proton": {"on": "N", "ωB97M-V_charge_e": 0.304, "B3LYP-D4_bond_length_Å": 1.023}, "ωB97M-V_most_negative_donor's_charge_e": -0.91, "ωB97M-V_levels_eV": {"highest filled": -10.225, "lowest empty": 1.528}, "ωB97M-V_dipole_D": 2.06, "ωB97M-V_SMD_solvation_energy_kJ_per_mol": -13.8, "CCSD_T1_diagnostic": 0.0081, "B3LYP-D4_zero_point_energy_kJ_per_mol": 88.7, "symmetry_number": 3, "searched": {"relaxations by the learned potential": 88, "constitutions ranked by DFT": 1, "forms that DFT began to relax": 1}, "its_clusters_with_outer_waters": [{"hydrogen_bonds_given_to_the_outer_waters": 0, "hydrogen_bonds_taken_from_them": 1, "ωB97M-V_charge_on_them_e": -0.11, "ωB97M-V_chemical_potential_less_that_with_no_outer_waters_kJ_per_mol": 13.4}, {"hydrogen_bonds_given_to_the_outer_waters": 0, "hydrogen_bonds_taken_from_them": 1, "ωB97M-V_charge_on_them_e": -0.12, "ωB97M-V_chemical_potential_less_that_with_no_outer_waters_kJ_per_mol": 7.4}, {"hydrogen_bonds_given_to_the_outer_waters": 1, "hydrogen_bonds_taken_from_them": 1, "ωB97M-V_charge_on_them_e": -0.1, "ωB97M-V_chemical_potential_less_that_with_no_outer_waters_kJ_per_mol": 12.0}]}, {"species": "[Au(NH₃)(H₂O)]⁺", "spin": "singlet", "coordination_number": 2, "shape": "linear", "opposite_each_other": ["H₂O and NH₃"], "bonds_to_the_centre": [{"donor": "NH₃", "B3LYP-D4_lengths_Å": [2.04], "ωB97M-V_bond_orders": [0.47]}, {"donor": "H₂O", "B3LYP-D4_lengths_Å": [2.092], "ωB97M-V_bond_orders": [0.28]}], "ωB97M-V_charges_e": {"Au": 0.53, "NH₃": 0.29, "H₂O": 0.18}, "most_positive_proton": {"on": "O", "ωB97M-V_charge_e": 0.453, "B3LYP-D4_bond_length_Å": 0.974}, "ωB97M-V_levels_eV": {"highest filled": -10.09, "lowest empty": 0.643}, "ωB97M-V_dipole_D": 2.23, "ωB97M-V_SMD_solvation_energy_kJ_per_mol": -280.1, "CCSD_T1_diagnostic": 0.0122, "B3LYP-D4_zero_point_energy_kJ_per_mol": 168.4, "symmetry_number": 1, "searched": {"relaxations by the learned potential": 264, "constitutions ranked by DFT": 5, "forms that DFT began to relax": 5}, "B3LYP-D4_harmonic_wavenumbers_cm⁻¹": "78 157 158 423 514 576 725 746 771 1272 1569 1572 1589 3437 3537 3538 3709 3777", "B3LYP-D4_atoms_Å": "Au 0.000 0.000 0.000; N -1.954 -0.546 -0.212; H -2.425 0.013 -0.932; H -2.043 -1.532 -0.481; H -2.474 -0.420 0.663; O 1.992 0.607 0.200; H 2.616 0.022 -0.266; H 2.290 0.628 1.127", "its_clusters_with_outer_waters": [{"hydrogen_bonds_given_to_the_outer_waters": 4, "hydrogen_bonds_taken_from_them": 1, "ωB97M-V_charge_on_them_e": 0.22, "B3LYP-D4_bonds_to_the_centre_Å": {"NH₃": [2.037], "H₂O": [2.067]}, "ωB97M-V_chemical_potential_less_that_with_no_outer_waters_kJ_per_mol": 13.2}], "the_first_cluster's_B3LYP-D4_atoms_Å": "Au 0.000 0.000 0.000; N -2.008 -0.157 0.304; H -2.488 -0.341 -0.592; H -2.231 -0.953 0.925; H -2.406 0.692 0.714; O 2.030 0.123 -0.368; H 2.279 -0.533 -1.103; H 2.581 -0.164 0.425; O 4.422 -2.713 -0.199; H 3.797 -3.452 -0.011; H 4.226 -2.034 0.481; O -2.723 -2.683 1.642; H -2.985 -2.834 2.563; H -2.107 -3.426 1.411; O 2.690 -1.720 -2.094; H 3.409 -2.097 -1.527; H 1.939 -2.332 -1.953; O 5.112 1.688 1.362; H 5.098 2.268 2.139; H 4.518 2.122 0.701; O 3.683 -0.595 1.548; H 3.347 -0.754 2.443; H 4.256 0.217 1.603; O -1.413 -3.105 -3.122; H -2.087 -2.439 -2.831; H -1.035 -2.742 -3.937; O 3.370 2.589 -0.580; H 2.787 3.317 -0.314; H 2.796 1.792 -0.589; O 0.373 -3.227 -1.118; H -0.263 -3.200 -1.885; H 0.222 -2.389 -0.645; O -3.246 -1.327 -2.124; H -3.838 -1.857 -1.528; H -3.835 -0.894 -2.761; O -4.629 -2.824 -0.330; H -4.015 -2.781 0.445; H -5.462 -2.443 -0.016; O -1.085 -4.685 0.784; H -0.454 -5.020 1.439; H -0.531 -4.244 0.100; O 2.502 -4.706 -0.010; H 2.198 -4.977 0.869; H 1.735 -4.243 -0.411"}], "run_times": ["a search by a learned potential (OrbMol-v2, with a cheap continuum), with single points by B3LYP-D4 in C-PCM water in PySCF, 4 runs (3 to 8 atoms): 18 to 59 s each on 8 vCPUs (AMD EPYC, Intel Xeon).", "relaxation of the likeliest forms by B3LYP-D4 in C-PCM water, in PySCF, 6 runs (3 to 11 atoms): 17 to 194 s each on 4 vCPUs (AMD EPYC, Intel Xeon).", "a search by a learned potential (OrbMol-v2, with a cheap continuum), with single points and forces by B3LYP-D4 in C-PCM water in PySCF, 2 runs (10 to 11 atoms): 64 to 76 s each on 8 vCPUs (AMD EPYC, Intel Xeon).", "vibrations by B3LYP-D4 in C-PCM water, in PySCF, 4 runs (3 to 8 atoms): 5 to 86 s each on 4 vCPUs (AMD EPYC).", "def2-TZVPD single points in PySCF, in four functionals in SMD water, and in ωB97M-V also in C-PCM and a vacuum, 5 runs (3 to 8 atoms): 11 to 105 s each on 4 vCPUs (AMD EPYC, Intel Xeon).", "a search for forms with more bound waters by a learned potential (OrbMol-v2, with a cheap continuum), with single points by B3LYP-D4 in C-PCM water in PySCF, 2 runs (10 to 11 atoms): 23 to 29 s each on 8 vCPUs (AMD EPYC, Intel Xeon).", "a search of outer waters by a learned potential (OrbMol-v2, with a cheap continuum), 7 runs (40 to 44 atoms): 514 to 1,100 s each on 32 vCPUs (AMD EPYC).", "relaxation with outer waters by B3LYP-D4 in C-PCM water, in PySCF, 7 runs (40 to 44 atoms): 252 to 608 s each on 16 vCPUs (AMD EPYC).", "vibrations with outer waters by B3LYP-D4 in C-PCM water, in PySCF, 7 runs (40 to 44 atoms): 763 to 1,576 s each on 32 vCPUs (AMD EPYC, Intel Xeon).", "def2-TZVPD single points in PySCF, in three functionals in SMD water, 7 runs (40 to 44 atoms): 663 to 1,358 s each on 8 vCPUs (AMD EPYC, Intel Xeon)."]}